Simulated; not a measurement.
{"formula": "C14H6F8Si", "space_group": "C2/c", "property": "effective masses", "method": {"name": "r²SCAN+rVV10 without spin–orbit coupling or phonons, as the bare bands' conductivity masses, averaged over each edge's carriers at 300 K", "program": "The DFT code and BoltzTraP2 26.3.1"}, "notes": ["A carrier's mass is the harmonic mean over directions.", "The distance to the next band is the least at one k-point, among the states within 0.1 eV of the edge.", "Values are capped at 50 mₑ. A heavier mass is only rough, and the interpolation's noise can make it far too light.", "Coordinates of k are in the reciprocal axes of the conventional cell.", "The remaining notes are on the crystal's structure and ground state.", "In a crystal of molecules, the gap in r²SCAN+rVV10 was typically 35 to 45% narrower than by G₀W₀ in our tests."], "caution": "Some of these results are doubtful; see the notes after them.", "values": {"electron_mass_mₑ": 2.9, "electron_masses_by_direction_mₑ": {"at 23° from c": 1.6, "at 4° from [101]": 2.7, "along b": 44}, "electron_density_of_states_mass_mₑ": 3.3, "effective_density_of_conduction_states_at_300_K_per_cm3": 1.5e+20, "conduction_bottom_at": "zone-boundary point k = (0, 1, 0)", "distance_to_the_next_conduction_band_eV": 0.37, "hole_mass_mₑ": 4.4, "hole_masses_by_direction_mₑ": {"at 6° from the normal to the bc plane": 1.6, "at 6° from c": 14, "along b": "over 50"}, "hole_density_of_states_mass_mₑ": 7.6, "effective_density_of_valence_states_at_300_K_per_cm3": 5.3e+20, "valence_top_at": "Γ", "distance_to_the_next_valence_band_eV": 0.0}, "structure": {"cell": {"a": 10.156, "b": 17.791, "c": 7.226, "beta": 102.03}, "sites": [["Si", "4e", 0, 0.1912, 0.25], ["C", "8f", 0.0662, 0.2504, 0.4603], ["C", "8f", 0.0672, 0.0427, 0.2248], ["C", "8f", 0.1184, 0.1158, 0.2041], ["C", "8f", 0.1471, 0.0181, 0.6966], ["C", "8f", 0.1818, 0.4361, 0.8784], ["C", "8f", 0.229, 0.4924, 0.3534], ["C", "8f", 0.2404, 0.1247, 0.1531], ["H", "8f", 0.0148, 0.2851, 0.0077], ["H", "8f", 0.1078, 0.217, 0.5851], ["H", "8f", 0.1444, 0.2881, 0.4314], ["F", "8f", 0.0666, 0.4272, 0.936], ["F", "8f", 0.1127, 0.09, 0.7137], ["F", "8f", 0.1569, 0.4328, 0.3825], ["F", "8f", 0.2131, 0.3062, 0.8712]], "relaxed_in": "r²SCAN+rVV10", "starting_structure": "a measured one from the Crystallography Open Database"}, "ground_state": {"method": "r²SCAN+rVV10", "program": "dft", "energy_above_hull_meV_per_atom": 508, "magnetic_order": "none"}, "notes_on_the_results": {"notes": ["The valence band comes within 0.02 eV of its top at the zone-boundary point k = (0, 1, 0) too.", "Holes, whose edge lies at Γ: 1.64 mₑ at 6° from the normal to the bc plane, 14.0 at 6° from c and 750 along b, with a harmonic mean of 4.41. Their band comes within 0.02 eV of that edge at the zone-boundary point k = (0, 1, 0), where the gap counts as direct. Their density-of-states mass, with all bands and valleys, is 7.63 mₑ. At the edge's own wavevector, the next band lies 0.22 eV lower. Among the states within 0.1 eV of the edge, that vertical distance falls to zero.", "The remaining notes are on the crystal's structure and ground state.", "Its volume ends 6% smaller than in the measured structure from which it began. The calculation leaves out thermal and zero-point expansion."], "on_the_method": {"known_error": "We have no test on crystals of molecules or on bands as narrow as its holes', whose masses depend strongly on the functional, and whose real carriers often hop as small polarons."}}, "run_times": {"this_property": ["r²SCAN+rVV10 single point with band energies, 5 runs (58 atoms, 16 k-points): from 23 s (bands at 32 k-points) to 63 s (bands at 320 k-points) on 16 vCPUs, summing to 3.9 min.", "BoltzTraP2, band interpolation and Boltzmann transport (58 atoms, 6 bands, 418 irreducible k-points): 4 s on 4 vCPUs (AMD EPYC).", "Together these used 63 vCPU-minutes."]}}